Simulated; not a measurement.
{"formula": "HfNiCuAl", "space_group": "P-3m1", "property": "relaxed structure and formation energy", "method": {"name": "r²SCAN", "program": "dft", "known_error": "On alloys and other crystals with few anions or none in our tests, it missed measured formation enthalpies by 0.05 eV per atom and volumes by 1.5% on average. Its competing phases and elements may have used any of our builds. Put on one zero, their energies agreed within 0.13 meV per atom in nine of ten, but about one magnetic run in fifty ended in another state."}, "notes": ["A learned potential took the relaxation's first steps, and DFT finished it. No distortion of lower symmetry was looked for, except any that an order of spins or orbitals brings, so the crystal may be unstable against one.", "The values with spin–orbit coupling rest on a further run, with no atom moved. All the others leave it out.", "The hull is built from a list of measured and predicted phases of these elements, in the same method. Most of those were relaxed by a learned potential and then loosely by DFT, which in a few left the potential's cell as it was.", "In our tests the cohesive energies of 22 transition metals missed by 0.4 eV per atom on average, and a compound carries its elements' errors in proportion.", "The states at the Fermi level are averaged over about 0.1 eV.", "A label such as Al1 counts that element's sites, in the structure's order.", "The formation energy is relative to hcp Hf, ferromagnetic fcc Ni, fcc Cu and fcc Al."], "values": {"formation_energy_eV_per_atom": -0.517, "energy_above_hull_meV_per_atom": 7, "cohesive_energy_eV_per_atom": 5.14, "band_gap_eV": 0.0, "states_at_fermi_level_per_eV_per_atom": 0.44, "unenhanced_sommerfeld_coefficient_mJ_per_K2_per_mol_of_atoms": 1.04, "density_g_per_cm3": 9.32, "volume_Å3_per_atom": 14.59, "magnetic_order": "none", "formation_energy_with_spin_orbit_eV_per_atom": -0.518, "band_gap_with_spin_orbit_eV": 0.0, "states_at_fermi_level_with_spin_orbit_per_eV_per_atom": 0.43, "dimensions_of_bonding": 3, "is_polar": false, "nearest_neighbours_Å": {"Cu–Al": 2.47, "Ni–Al": 2.47, "Hf–Ni": 2.59}, "neighbours": {"Hf": "4 Ni (1 at 2.59 and 3 at 2.68 Å), 4 Cu (3 at 2.75 and 1 at 2.76 Å) and 6 Al (3 at 3.05 and 3 at 3.15 Å)", "Ni": "3 Al at 2.47 Å, 4 Hf (1 at 2.59 and 3 at 2.68 Å), 1 Cu at 2.61 Å and 3 Ni at 2.73 Å", "Cu": "3 Al at 2.47 Å, 1 Ni at 2.61 Å, 4 Hf (3 at 2.75 and 1 at 2.76 Å) and 3 Cu at 2.75 Å", "Al1": "6 Ni at 2.47 Å and 6 Hf at 3.05 Å", "Al2": "6 Cu at 2.47 Å and 6 Hf at 3.15 Å"}, "shortest_distances_of_other_pairs_Å": {"Al–Al": 3.98}, "lowest_mixture_of_other_formulas": [{"formula": "Hf2Ni3CuAl2", "space_group": "P3m1", "share_of_atoms": 0.528, "formation_energy_eV_per_atom": -0.591, "structure_is_from": "OQMD"}, {"formula": "Hf6Cu16Al7", "space_group": "Fm-3m", "share_of_atoms": 0.274, "formation_energy_eV_per_atom": -0.364, "structure_is_by_analogy": true}, {"formula": "HfNiAl", "space_group": "P-62m", "share_of_atoms": 0.156, "formation_energy_eV_per_atom": -0.674, "structure_is_from": "the Materials Project"}, {"formula": "Hf2Cu7", "space_group": "C2/m", "share_of_atoms": 0.043, "formation_energy_eV_per_atom": -0.168, "structure_is_by_analogy": true}], "energy_above_that_mixture_meV_per_atom": 7}, "structure": {"cell": {"a": 4.116, "c": 7.957}, "sites": [["Hf", "2d", "1/3", "2/3", 0.2401], ["Ni", "2d", "1/3", "2/3", 0.9152], ["Cu", "2d", "1/3", "2/3", 0.5866], ["Al", "1a", 0, 0, 0], ["Al", "1b", 0, 0, 0.5]], "relaxed_in": "r²SCAN", "before_relaxation": {"source": "a calculated one from the Open Quantum Materials Database", "space_group": "P-3m1", "cell": {"a": 4.147, "c": 7.972}, "sites": [["Hf", "2d", "1/3", "2/3", 0.24], ["Ni", "2d", "1/3", "2/3", 0.9149], ["Cu", "2d", "1/3", "2/3", 0.5883], ["Al", "1a", 0, 0, 0], ["Al", "1b", 0, 0, 0.5]]}}, "notes_on_the_results": {"notes": ["Another structure of this formula, one from Alexandria in space group F-43m, lies 5 meV per atom above the crystal, which counts as a tie, and its volume is about 3% smaller.", "No lower state came from starting with parallel or opposed spins."]}, "run_times": {"relaxation_and_ground_state": ["The learned potential PET-OMat, first guess at the structure, which DFT may not use (8 atoms): 10 s on 4 vCPUs (Intel Xeon).", "r²SCAN single point, 10 runs (8 atoms): from 13 s (450 k-points, light settings) to 42 s (375 k-points, spin-polarised, light settings) on 4 vCPUs (Intel Xeon), summing to 3.8 min.", "r²SCAN single point, 4 runs (16 atoms, spin-polarised, light settings): from 16 s (288 k-points) to 60 s (250 k-points) on 16 vCPUs, summing to 2.0 min.", "r²SCAN relaxation (8 atoms, 405 k-points, 6 steps): 5 s on 16 vCPUs (AMD EPYC).", "r²SCAN single point with band energies (8 atoms, 450 k-points, bands at 202 k-points): 5 s on 16 vCPUs (AMD EPYC).", "r²SCAN single point with density of states (8 atoms, 196 k-points, 1,568-point k-mesh for the density of states): 26 s on 4 vCPUs (Intel Xeon).", "r²SCAN+SOC single point with density of states (8 atoms, 196 k-points, 1,568-point k-mesh for the density of states): 12 s on 16 vCPUs (AMD EPYC).", "Together these used 55 vCPU-minutes."]}}